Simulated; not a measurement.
{"formula": "Ti2TaZn3", "space_group": "P4/mmm", "property": "altermagnetism and spin splitting", "method": {"name": "r²SCAN", "program": "dft", "known_error": "Its classing of a given order agreed with a second analysis for all 137 antiferromagnets in our tests, so it is as sure as the calculated order and structure."}, "notes": ["The values leave out spin–orbit coupling.", "The remaining notes are on the crystal's structure and ground state.", "r²SCAN can give a metal moments that are too large, or that the real one lacks, and can choose the wrong order."], "caution": "The crystal's structure or ground state is in some doubt; see the notes after the results.", "structure": {"cell": {"a": 2.824, "c": 11.648}, "sites": [["Ti", "2g", 0, 0, 0.3341], ["Ta", "1a", 0, 0, 0], ["Zn", "1d", 0.5, 0.5, 0.5], ["Zn", "2h", 0.5, 0.5, 0.1694]], "relaxed_in": "r²SCAN", "starting_structure": "a calculated one from the Alexandria database"}, "values": {"is_altermagnet": false, "largest_spin_moment_within_a_sphere_μB": 0.74}, "ground_state": {"method": "r²SCAN", "program": "dft", "energy_above_hull_meV_per_atom": 46, "magnetic_order": "antiferromagnetic", "kind_of_order_is_decided_in_this_method": false}, "notes_on_the_results": {"notes": ["In the calculated order, spins are parallel out to 2.82 Å, and opposed in all of the Ti–Ti pairs at 3.86 Å and in none at 3.99 Å. The real crystal's pattern can be another.", "It isn't an altermagnet, since a translation takes one spin's atoms to the other's, which makes the two spins' bands the same at every k-point. None of the orders that were searched is one.", "The remaining notes are on the crystal's structure and ground state.", "The magnetic order is undecided, since the lowest states are too close to rank with confidence."]}}